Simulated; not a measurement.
{"formula": "ScCoPtSn", "space_group": "F-43m", "property": "orbital make-up of the electronic states", "method": {"name": "r²SCAN, with Löwdin's projections of the states", "program": "our DFT code", "known_error": "In our tests on 61 crystals, our DFT code and VASP agreed within 0.05 eV on a centre and 1 point on a share nine times in ten, but another choice of orbitals often changes a share by 10 to 60% of itself, and typically moves a centre by 0.1 eV, or by 0.3 for an early metal's d and 0.7 for a metal's p."}, "notes": ["Our DFT code projects the states on free atoms' orbitals, made orthogonal by Löwdin's method, and our own script averages over energy, so counts and shares are approximate.", "A shell's centre is the mean energy of the middle 80% of its filled states, over all its element's atoms, and its marks are the means around their 10% and 90% points. Its count includes its share of the bonds, so a formally empty shell has one too.", "Energies are from the Fermi level, and states are counted down to −12 eV, or −17 for Sc 3d, Sn 5s and Sn 5p. A shell may have gaps between its marks, so its centre is a mean and needn't be a level. Weight in a distant band can pull a mark far out, and the centre too.", "Densities of states are of both spins, and are converged to about 5%, except beside narrow peaks and in dips. Those at the Fermi level are averaged over about 0.1 eV, so beside a steep edge they take in its tail.", "The rest of the states lies in shells that aren't named, such as most elements' outer s, or in no orbital, as between the atoms. Most metals' empty p shells aren't projected on, so their neighbours' counts and shares take in part of that weight.", "The d shell of Sc is wide enough to take in part of the neighbours' states, so its weight in the filled states and at the Fermi level can be too high.", "These states are calculated without spin–orbit coupling, which would split Pt 5d and Sn 5p.", "The remaining notes are on the crystal's structure and ground state.", "r²SCAN puts the magnetic metals Cr, Fe and Co too low in energy beside many of their compounds, so one that has been made can seem unstable, most of all where that element is among its competing phases.", "r²SCAN can give a metal moments that are too large, or that the real one lacks, and can choose the wrong order."], "structure": {"cell": {"a": 6.434}, "sites": [["Sc", "4a", 0, 0, 0], ["Co", "4c", 0.25, 0.25, 0.25], ["Pt", "4d", 0.75, 0.75, 0.75], ["Sn", "4b", 0.5, 0.5, 0.5]], "relaxed_in": "r²SCAN", "starting_structure": "a calculated one from the Open Quantum Materials Database"}, "values": {"filled_shells": {"Sc 3d": {"electrons_per_atom": 2.0, "centre_eV": -2.78, "lower_mark_eV": -6.3, "upper_mark_eV": -0.6}, "Co 3d": {"electrons_per_atom": 7.8, "centre_eV": -2.52, "lower_mark_eV": -4.2, "upper_mark_eV": -1.3}, "Pt 5d": {"electrons_per_atom": 9.0, "centre_eV": -4.21, "lower_mark_eV": -5.6, "upper_mark_eV": -2.5}, "Sn 5s": {"electrons_per_atom": 1.4, "centre_eV": -8.87, "lower_mark_eV": -10.2, "upper_mark_eV": -3.5}, "Sn 5p": {"electrons_per_atom": 3.2, "centre_eV": -4.16, "lower_mark_eV": -6.5, "upper_mark_eV": -1.2}}, "states_at_the_fermi_level_per_eV_per_atom": 0.23, "mean_states_per_eV_per_atom_in_ranges_from_the_fermi_level": {"−1.5 to 0 eV": 0.47, "−0.3 to 0 eV": 0.22, "0 to 0.3 eV": 0.22, "0 to 1.5 eV": 0.51}, "shares_at_the_fermi_level_percent": {"Sc 3d": 39, "Pt 5d": 18, "Sn 5p": 15, "Co 3d": 9, "Sn 5s": 2, "the rest": 17}, "states_at_the_fermi_level_per_eV_per_atom_of_its_element": {"Sc 3d": 0.35, "Co 3d": 0.081, "Pt 5d": 0.16, "Sn 5s": 0.014, "Sn 5p": 0.14}}, "ground_state": {"method": "r²SCAN", "program": "our DFT code", "energy_above_hull_meV_per_atom": 127, "magnetic_order": "ferromagnetic"}, "notes_on_the_results": {"notes": ["Within 1.5 eV of the Fermi level the density of states, per eV and atom and averaged over about 0.1 eV, is highest (1.22) at the lower end of that range. Within 1.5 eV of the Fermi level it is lowest (0.22) at −0.20 eV."]}, "run_times": {"this_property": ["Our DFT code, r²SCAN single point with density of states (4 atoms, 10×10×10 k-mesh, 18×18×18 k-mesh for the density of states, spin-polarised): 74 s on 4 vCPUs (Intel Xeon)."]}}